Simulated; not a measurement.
{"formula": "SrPtF6", "space_group": "R-3m", "property": "Bader charges", "method": {"name": "r²SCAN, with Bader's analysis of the density", "program": "our DFT code", "known_error": "In our tests on over 100 crystals, our DFT code's and VASP's mean charges of an element differed by 0.01 e in the median, and by about 0.3 e at most, in perchlorates, where our DFT code's match a calculation with all the electrons."}, "notes": ["A Bader charge is not an oxidation state: in a salt it's usually smaller, and in an alloy it also counts how the atoms share the space.", "Our own script averages the atoms' charges, and gives any maximum of the density on a bond between two like atoms of a non-metal or metalloid to those atoms.", "The values leave out spin–orbit coupling.", "The remaining notes are on the crystal's structure and ground state.", "In our tests on compounds of Rh, Ir, Pd, Pt or Au with oxygen or a halogen, the gap in r²SCAN was typically 30 to 50% narrower than HSE06's, which may itself be too wide.", "With spin–orbit coupling a gap in r²SCAN is usually too narrow, so it needn't be nearer the real one than the gap without."], "caution": "The crystal's structure or ground state is in some doubt; see the notes after the results.", "structure": {"cell": {"a": 7.232, "c": 7.043}, "sites": [["Sr", "3a", 0, 0, 0], ["Pt", "3b", 0, 0, 0.5], ["F", "18h", 0.119, 0.881, 0.6764]], "relaxed_in": "r²SCAN", "starting_structure": "a calculated one from the Alexandria database"}, "values": {"mean_charges_e": {"Sr": 1.78, "Pt": 2.02, "F": -0.63}, "mean_basin_volumes_Å3": {"Sr": 16.6, "Pt": 12.4, "F": 12.9}}, "ground_state": {"method": "r²SCAN", "program": "our DFT code", "energy_above_hull_meV_per_atom": 9, "magnetic_order": "none"}, "notes_on_the_results": {"notes": ["The remaining notes are on the crystal's structure and ground state.", "The crystal lies 9 meV per atom above another structure of this formula, one from our own calculations in space group R-3."]}, "run_times": {"this_property": ["Our DFT code, r²SCAN single point with Bader charges (8 atoms, 325 k-points): 8 s on 4 vCPUs (AMD EPYC)."]}}